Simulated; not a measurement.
{"formula": "PdPt6Cu5", "space_group": "P2/m", "property": "electric field gradients and quadrupole couplings", "method": {"name": "r²SCAN", "program": "our DFT code", "known_error": "These runs use's own PAW data, which differ from the ground state's."}, "notes": ["The gradients are for atoms at rest. Vzz is the tensor's principal value of largest size. A coupling is the size of eQVzz/h, for the isotope's tabulated quadrupole moment Q (Stone, IAEA, INDC(NDS)-0833, 2021). A site's number counts its element's sites in the structure's order.", "Spin–orbit coupling is left out, which can move the gradients at and beside Pt. In our tests it moved some heavy elements' by next to nothing, and Bi's in Bi₂Se₃ by over half."], "caution": "Some of these results are doubtful; see the notes after them.", "structure": {"cell": {"a": 4.612, "b": 5.449, "c": 6.596, "beta": 92.13}, "sites": [["Pd", "1a", 0, 0, 0], ["Pt", "2j", 0.5, 0.2546, 0], ["Pt", "4o", 0.1764, 0.2519, 0.3391], ["Cu", "1b", 0, 0.5, 0], ["Cu", "2m", 0.3288, 0, 0.6673], ["Cu", "2n", 0.3261, 0.5, 0.6684]], "relaxed_in": "r²SCAN", "starting_structure": "a calculated one from the Alexandria database"}, "values": {"sites": {"Pd": {"Vzz_1e21_V_per_m2": 0.98, "asymmetry": 0.96, "isotope": "105Pd", "quadrupole_coupling_size_MHz": 15.6, "highest_NQR_line_MHz": 4.16}, "Pt1": {"Vzz_1e21_V_per_m2": -2.14, "asymmetry": 0.55, "Vzz_axis": "along c"}, "Pt2": {"Vzz_1e21_V_per_m2": -2.16, "asymmetry": 0.6, "Vzz_axis": "at 66° to its shortest bond (to Cu)"}, "Cu1": {"Vzz_1e21_V_per_m2": -1.05, "asymmetry": 0.34, "isotope": "63Cu", "quadrupole_coupling_size_MHz": 5.58, "highest_NQR_line_MHz": 2.85}, "Cu2": {"Vzz_1e21_V_per_m2": 0.83, "asymmetry": 0.55, "isotope": "63Cu", "quadrupole_coupling_size_MHz": 4.41, "highest_NQR_line_MHz": 2.32}, "Cu3": {"Vzz_1e21_V_per_m2": -1.58, "asymmetry": 0.27, "isotope": "63Cu", "quadrupole_coupling_size_MHz": 8.42, "highest_NQR_line_MHz": 4.26}}}, "ground_state": {"method": "r²SCAN", "program": "our DFT code", "energy_above_hull_meV_per_atom": 35, "magnetic_order": "none"}, "notes_on_the_results": {"notes": ["At Pt1, a coarser mesh of k-points changes the gradient by 16%.", "At Pt2, a coarser mesh of k-points changes the gradient by 14%.", "By Löwdin's projections in our DFT code, Pt1's d orbitals hold 9.10 electrons, and dxy + dx²−y² − (dxz + dyz)/2 − dz² is −0.05, with z along the axis of Vzz; Pt2's d orbitals hold 9.14 electrons, and dxy + dx²−y² − (dxz + dyz)/2 − dz² is +0.01, with z along the axis of Vzz. These counts move charge from anions to cations, so they compare only between sites with like neighbours, and to about 0.03 electron. A positive imbalance makes Vzz more positive, but uneven p orbitals, which aren't counted, often outweigh it.", "The gradient at Pd, Pt1 and Pt2 is what is left of large parts that cancel. In our repeats of gradients over 0.3 × 10²¹ V/m² that passed our other checks, our DFT code's and VASP's sizes differed by over a quarter at 3 of 36 sites of Pd.", "At Pd, Cu1, Cu2 and Cu3, a coarser mesh of k-points may change the gradient by up to a quarter, or by 0.04 × 10²¹ V/m² where it is small.", "We haven't compared a gradient at Pt1 and Pt2 with measurement, so the known error doesn't cover it.", "Where the asymmetry is near 1, Vzz's sign and axis say little."]}, "run_times": {"this_property": ["Our DFT code, r²SCAN single point with electric field gradients (12 atoms, 1,120 k-points): 79 s on 16 vCPUs (Intel Xeon).", "Our DFT code, r²SCAN single point with electric field gradients on a coarser k-mesh as a check (12 atoms, 560 k-points): 50 s on 4 vCPUs (Intel Xeon).", "Our DFT code, r²SCAN single point (12 atoms, 560 k-points): 45 s on 16 vCPUs (Intel Xeon).", "Together these used 36 vCPU-minutes."]}}